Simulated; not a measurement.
{"formula": "SrAg2MnV2O8", "space_group": "C2/c", "property": "refractive index and optical absorption", "method": {"name": "r²SCAN+U by independent particles, moved to HSE06's gap, without excitons, local fields, phonons or spin–orbit coupling", "program": "dft", "known_error": "We have no test on magnets, and in our tests on 54 other crystals with direct gaps over 1.2 eV, it missed the refractive index measured below the gap by 3% on average."}, "notes": ["In a magnet one shift for all transitions is crude, and those within an ion's own shell, which colour many such crystals, are missing.", "The onsets share the error of HSE06's gap. In our tests on 44 magnetic insulators of 3d metals, HSE06 missed the measured gap, mostly an edge of absorption, by 0.7 eV on average, and was usually too wide.", "Coordinates of k are in the reciprocal axes of the conventional cell.", "The remaining notes are on the crystal's structure and ground state.", "In our tests on oxides, the gap in r²SCAN with a U missed measured ones by 0.5 eV on average, and was about as often too wide as too narrow.", "r²SCAN+U can choose the wrong magnetic order, or give one to a crystal that really has none."], "caution": "The crystal's structure or ground state is in some doubt; see the notes after the results.", "values": {"refractive_index_at_long_wavelengths": 2.15, "electronic_permittivity": 4.6, "refractive_index_at_589_nm": 2.23, "refractive_index_at_589_nm_by_polarisation": {"along b": 2.21, "at 9° from a": 2.21, "nearly perpendicular to the ab plane": 2.28}, "birefringence_at_long_wavelengths": 0.061, "birefringence_at_589_nm": 0.067, "abbe_number": 16, "onset_of_direct_absorption_at_1_per_μm_eV": 3.37, "onset_above_band_gap_eV": 0.45, "onset_of_direct_absorption_at_10_per_μm_eV": 3.54, "direct_absorption_at_589_nm_per_μm": 0, "efficiency_of_an_ideal_solar_cell_0.5_μm_thick_by_direct_absorption_percent": 1.9}, "structure": {"cell": {"a": 9.764, "b": 5.605, "c": 13.789, "beta": 90.55}, "sites": [["Ag", "8f", 0.1623, 0.4484, 0.0959], ["Sr", "4e", 0, 0.9169, 0.25], ["Mn", "4a", 0, 0, 0], ["V", "8f", 0.1735, 0.4607, 0.3696], ["O", "8f", 0.0724, 0.2088, 0.3812], ["O", "8f", 0.112, 0.308, 0.9401], ["O", "8f", 0.1589, 0.097, 0.5977], ["O", "8f", 0.1677, 0.4408, 0.7536]], "relaxed_in": "r²SCAN+U (U = 1.7 eV on Mn and 1 eV on V)", "starting_structure": "a measured one from the Crystallography Open Database"}, "ground_state": {"method": "r²SCAN+U", "program": "dft", "energy_above_hull_meV_per_atom": 23, "magnetic_order": "ferromagnetic", "kind_of_order_is_decided_in_this_method": false}, "notes_on_the_results": {"notes": ["Every transition is moved up by 1.02 eV, which makes the least direct gap 3.23 eV, as in HSE06. The band gap in HSE06 is 2.92 eV, and without a phonon or the flip of a spin nothing is absorbed between the two.", "The transition across r²SCAN+U's least direct gap, at the zone-boundary point k = (0.5, 0.5, 0), is weak: its Kane energy 2|p|²/m is 0.05 eV, as a mean over polarisations. The first transition at that point whose mean Kane energy is 1 eV or more lies 1.68 eV higher.", "Some polarisation reaches 1 per μm at 3.24 eV, and at 3.41 eV all of them do, a spread of 0.16 eV. The first polarisation lies at 13° from a and the last at 25° from c, 78° apart. In between, the strongest absorption falls back to 1.7 per μm, at 3.34 eV.", "Up to 10 eV, the mean ε₂, smoothed, has peaks of 1.5 at 3.7 eV, 4.8 at 5.4 eV and 4.8 at 8.4 eV.", "Sunlight (AM1.5G) offers 2.3 mA/cm² above the band gap of 2.92 eV, of which a film 500 nm thick on a mirror, with no reflection at its front, absorbs 0.8 by direct transitions. With only the radiative loss of a perfect absorber with that gap, a film's efficiency would be 1.9%.", "The remaining notes are on the crystal's structure and ground state.", "The magnetic order is undecided, since the lowest states are too close to rank with confidence."]}, "run_times": {"this_property": ["HSE06 single point with band energies (28 atoms, 30 k-points, bands at 4 k-points, spin-polarised): 89 s on 16 vCPUs (AMD EPYC).", "r²SCAN+U single point with independent-particle optics, 2 runs (28 atoms, 120 k-points, spin-polarised): 89 s (1 k-point for the optics, 80 empty bands) and 17 min (122 empty bands) on 16 vCPUs (AMD EPYC).", "Together these used 5.3 vCPU-hours."]}}